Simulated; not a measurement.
{"formula": "BaCa4Au4", "space_group": "P4_2/n", "property": "plasma frequency and Fermi velocity", "method": {"name": "r²SCAN", "program": "The DFT code and BoltzTraP2 26.3.1", "known_error": "In our tests on 28 metals, its plasma frequencies missed the measured ones by 13% in the median and were mostly too high, most of all in the magnets Fe and FeSn, at 1.7 and 2.6 times the measured."}, "notes": ["BoltzTraP2 interpolated the bands from 989 irreducible k-points. The sums over the Fermi surface are at 300 K, without spin–orbit coupling. The plasma frequency is Drude's, unscreened. All electrons are taken to have one mean free path λ, which isn't calculated. Correlations that make electrons heavier are left out."], "structure": {"origin_choice": 2, "cell": {"a": 9.794, "c": 5.927}, "sites": [["Ba", "2a", 0.25, 0.25, 0.25], ["Ca", "8g", 0.094, 0.6457, 0.1555], ["Au", "8g", 0.0497, 0.6028, 0.6528]], "relaxed_in": "r²SCAN", "starting_structure": "a calculated one from the Alexandria database"}, "values": {"plasma_frequency_eV": 2.11, "rms_fermi_velocity_1e5_m_per_s": 2.69, "resistivity_times_mean_free_path_1e-16_ohm_m2": 33.3, "lowest_plasma_frequency_eV": 2.0, "highest_plasma_frequency_eV": 2.32, "resistivity_times_mean_free_path_along_best_axis_1e-16_ohm_m2": 29.2, "resistivity_times_mean_free_path_along_worst_axis_1e-16_ohm_m2": 35.8}, "ground_state": {"method": "r²SCAN", "program": "dft", "energy_above_hull_meV_per_atom": 96, "magnetic_order": "none"}, "notes_on_the_results": {"notes": ["The plasma frequency is 2.00 eV in the ab plane and 2.32 along c, with a root mean square of 2.11. On their own k-mesh, these sums have 0.75 states per eV and atom at the Fermi level.", "The resistivity times λ is 35.8 × 10⁻¹⁶ Ω m² in the ab plane and 29.2 along c, with a harmonic mean of 33.3."]}, "run_times": {"this_property": ["r²SCAN single point with band energies, 10 runs (18 atoms, 80 k-points): from 26 s (bands at 26 k-points) to 83 s (bands at 495 k-points) on 16 vCPUs, summing to 9.8 min.", "BoltzTraP2, band interpolation and Boltzmann transport, 5 runs (18 atoms, 9 bands): from 2 s (26 irreducible k-points) to 6 s (989 irreducible k-points) on 4 vCPUs (Intel Xeon), summing to 15 s.", "Together these used 2.6 vCPU-hours."]}}